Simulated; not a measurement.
{"formula": "IrSbAs", "space_group": "P2_1/c", "property": "point defect", "of": {"defect": "S on As's site"}, "method": {"name": "r²SCAN supercell at one k-point, searched from several starting structures in PBEsol, corrected for its size, and set against HSE06's band edges", "program": "VASP 6.6.1, with our DFT code for the band edges and the permittivity, and pydefect 0.10.1 for the correction"}, "notes": ["Charges from +1 to −1 were calculated, in a supercell of 48 atoms whose images lie 9.5 Å apart. There, at one mean-value k-point, away from Γ, VASP relaxed eleven defect structures with PBEsol, and then, with r²SCAN, the best at each charge that the defect held. A relaxation stops, often at its first step in the second functional, once it is predicted to gain under 4 meV more in the first or 8 meV in the second, and that gain is counted. One that runs out of steps may have up to 50 meV left. The size correction (after Kumagai and Oba) uses a static permittivity of 26 to 28 by axis.", "This method has missed carriers that trap themselves on low-spin Co in its oxides, so it may miss one on Ir here, and a level near a band edge may in truth be deeper.", "Only the nearest neighbours are listed, so longer bonds may be left out."], "caution": "The crystal's structure or ground state is in some doubt; see the notes after the results.", "values": {"host_band_gap_eV": 1.27, "stable_charges": [1, -1], "further_charges_may_be_stable": true, "transition_levels": [{"charges": "+1/-1", "above_valence_band_eV": 0.94, "below_conduction_band_eV": 0.33}], "formation_energy_with_fermi_level_at_valence_band_top_eV": {"+1": -0.06, "0": 0.89, "-1": 1.82}, "formation_energy_with_fermi_level_in_mid_gap_eV": 0.57, "growth_for_these_energies": {"favours_the_defect": "most", "chemical_potentials_from_elements_at_0_K_eV": {"S": -0.85, "As": -0.58}, "in_equilibrium_with": ["solid IrSb₂ from the Materials Project", "solid IrAsS (structure by analogy)"]}, "capture_of_a_carrier": {"charge_before": -1, "captures": "hole", "zero_phonon_line_eV": 0.93, "relaxation_energy_eV": 0.26, "mean_phonon_energy_meV": 18, "huang_rhys_factor": 14.8, "classical_barrier_to_nonradiative_capture_eV": 0.43, "emission_peak_if_radiative_eV": 0.67, "emission_width_at_300_K_eV": 0.28}}, "structure": {"cell": {"a": 6.383, "b": 6.344, "c": 6.442, "beta": 113.64}, "sites": [["Ir", "4e", 0.2153, 0.008, 0.204], ["Sb", "4e", 0.3459, 0.6276, 0.1301], ["As", "4e", 0.1524, 0.136, 0.8226]], "relaxed_in": "r²SCAN", "starting_structure": "a calculated one from the Alexandria database"}, "ground_state": {"method": "r²SCAN", "program": "our DFT code", "energy_above_hull_meV_per_atom": 0, "magnetic_order": "none"}, "notes_on_the_results": {"notes": ["Aligned by the mean electrostatic potential, HSE06's valence-band top lies 0.18 eV below r²SCAN's, and its conduction-band bottom 0.14 eV above r²SCAN's, whose gap is 0.95 eV with the supercell's settings. These values leave out spin–orbit coupling, which narrows the ground state's gap by 0.05 eV. Unless it is said below, a deep level stays put while those edges move, so its depth changes by that edge's shift.", "The level (+1/−1) takes more than one electron at once, but there the charge 0 lies 0.01 eV higher, so near that a negative U isn't shown.", "At a charge of +1, it has 3 Ir at 2.37 to 2.43 Å and 1 Sb at 2.67 Å, where As had 3 Ir at 2.46 Å and 1 Sb at 2.66 Å. At a charge of −1, it has 3 Ir at 2.49 Å and 1 Sb at 2.63 Å, where As had 3 Ir at 2.46 Å and 1 Sb at 2.66 Å.", "At a charge of −1 the defect can capture a hole from the valence-band top, which frees 0.93 eV. The atoms then move, by 3.3 amu^½ Å in mass-weighted distance, and give 0.26 eV to phonons, so the emission peaks at 0.67 eV. Of that relaxation, 0.02 eV is the correction for the cell's size, mostly for the ions' polarisation beyond it. The motion and its forces are only those within the cell. By the forces that set off that motion, the phonons' mean energy is 18 meV, and so the Huang–Rhys factor is 15. That makes the band 0.16 eV wide at half its height in the cold, and 0.28 eV at 300 K. The two states' parabolas cross 0.43 eV up, which is the classical barrier to capture without light. Any error in HSE06's gap passes into these energies. This capture is at the level (0/−1), 0.93 eV above the valence-band top and 0.34 eV below the conduction-band bottom. That isn't among the levels above, since the state at a charge of 0 misses being stable by 0.01 eV where it comes nearest. In that state, with one unpaired electron and 62% of the atoms' spin on two Ir, one S and one As, it has 3 Ir at 2.44 to 2.48 Å and 1 Sb at 2.64 Å, where As had 3 Ir at 2.46 Å and 1 Sb at 2.66 Å. Stiff modes rule the phonons' mean energy, so the Huang–Rhys factor is a lower bound. In our tests in GaN, this method's emission peaks were 0.15 to 0.9 eV too low.", "With the Fermi level less than 0.06 eV above the valence-band top its energy is below zero, so it would form until it had pushed the Fermi level back.", "The remaining notes are on the crystal's structure and ground state.", "Without spin–orbit coupling, a narrow gap in r²SCAN of a compound of Sb, Te, Hg or Tl can be too wide as well as too narrow."], "on_the_method": {"known_error": "Twenty donors' levels were 0.15 eV from measured ones on average, but the seven deeper than 0.1 eV were 0.4 off and the worst 1.4; formation energies were 0.5 eV off for Schottky and Frenkel pairs, nearly all in halides, and a like calculation of neutral oxygen vacancies was 0.8 eV off."}}, "run_times": {"this_property": ["Our DFT code, r²SCAN single point (12 atoms, 40 k-points): 13 s on 4 vCPUs (AMD EPYC).", "Our DFT code, HSE06 single point with band energies (12 atoms, 72 k-points, bands at 5 k-points): 4.0 min on 16 vCPUs (AMD EPYC).", "Our DFT code, r²SCAN single point with band energies (12 atoms, 80 k-points, bands at 4 k-points): 13 s on 4 vCPUs (AMD EPYC).", "Our DFT code, r²SCAN DFPT Γ-point phonons, permittivity and Born charges with their ground state (12 atoms, 96 k-points, 490-point k-mesh for the density and further k-points of its own for the field's response): 3.8 min on 16 vCPUs (AMD EPYC).", "pydefect, finite-size charge corrections, 11 runs: 2 to 4 s each on 4 vCPUs, summing to 30 s.", "Its runs, timed or not, include those on the perfect crystal, and any on an element, but not those behind its hull of competing phases."]}}